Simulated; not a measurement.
{"formula": "La3Al2Ge4", "space_group": "C2/m", "property": "electric field gradients and quadrupole couplings", "method": {"name": "r²SCAN", "program": "dft", "known_error": "In our tests on 74 crystals, 83 quadrupole couplings of various elements lay typically 10% from the measured ones, and within 25% four times in five, though small ones can be far off."}, "notes": ["The gradients are for atoms at rest. Vzz is the tensor's principal value of largest size. A coupling is the size of eQVzz/h, for the isotope's tabulated quadrupole moment Q (Stone, IAEA, INDC(NDS)-0833, 2021). A site's number counts its element's sites in the structure's order.", "At La1, La2, Ge1 and Ge2, a coarser mesh of k-points may change the gradient by up to a quarter, or by 0.04 × 10²¹ V/m² where it is small."], "caution": "Some of these results are doubtful; see the notes after them.", "values": {"sites": {"La1": {"Vzz_1e21_V_per_m2": 2.95, "asymmetry": 0.66, "isotope": "139La", "quadrupole_coupling_size_MHz": 14.7, "highest_NQR_line_MHz": 3.0}, "La2": {"Vzz_1e21_V_per_m2": 2.42, "asymmetry": 0.13, "isotope": "139La", "quadrupole_coupling_size_MHz": 12.0, "highest_NQR_line_MHz": 2.57}, "Al": {"Vzz_1e21_V_per_m2": -0.75, "asymmetry": 0.68, "Vzz_axis": "at 81° to its shortest bond (to Ge)", "isotope": "27Al", "quadrupole_coupling_size_MHz": 2.66, "highest_NQR_line_MHz": 0.74}, "Ge1": {"Vzz_1e21_V_per_m2": 6.85, "asymmetry": 0.41, "isotope": "73Ge", "quadrupole_coupling_size_MHz": 32.5, "highest_NQR_line_MHz": 5.33}, "Ge2": {"Vzz_1e21_V_per_m2": -7.73, "asymmetry": 0.97, "isotope": "73Ge", "quadrupole_coupling_size_MHz": 36.6, "highest_NQR_line_MHz": 5.61}}}, "structure": {"cell": {"a": 11.654, "b": 4.282, "c": 8.719, "beta": 100.07}, "sites": [["La", "2a", 0, 0, 0], ["La", "4i", 0.3376, 0, 0.3306], ["Al", "4i", 0.3969, 0, 0.7334], ["Ge", "4i", 0.0736, 0, 0.3988], ["Ge", "4i", 0.2697, 0, 0.9347]], "relaxed_in": "r²SCAN", "starting_structure": "a calculated one from the Alexandria database"}, "ground_state": {"method": "r²SCAN", "program": "dft", "energy_above_hull_meV_per_atom": 57, "magnetic_order": "none"}, "notes_on_the_results": {"notes": ["By Löwdin's projections, Al's p orbital along the axis of Vzz holds 0.84 electrons, and the two across it 0.68 each on average. These counts move charge from anions to cations, so they compare only between sites with like neighbours, and to about 0.03 electron. In our tests an imbalance of under 0.2 electron followed the gradient poorly.", "Where the asymmetry is near 1, Vzz's sign and axis say little."]}, "run_times": {"this_property": ["r²SCAN single point with electric field gradients, 2 runs (9 atoms): 24 s (960 k-points) and 73 s (1,920 k-points) on 16 vCPUs (Intel Xeon).", "r²SCAN single point (9 atoms, 480 k-points): 16 s on 16 vCPUs (Intel Xeon).", "Together these used 30 vCPU-minutes."]}}